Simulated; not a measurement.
{"property": "core-level binding energies and their shifts (XPS)", "surface": "Ru(0001), with a quarter layer of O in hcp hollows (2×2)", "species": "What this step leaves on the surface.", "step": "Dissociative adsorption, on Ru(0001), with a quarter layer of O in hcp hollows (2×2): MoO₂Cl₂ dissociates at its bond to Cl", "equation": "MoO₂Cl₂ → MoO₂Cl* + Cl*", "notation": "A star marks what is bound to the surface.", "molecules": ["MoO₂Cl₂, dichlorodioxomolybdenum"], "structure_from": "r²SCAN+rVV10 in our DFT code relaxed it, after a search with a learned potential. In that functional the step's energy is -2.71 eV, where a negative one is downhill. That doesn't show that the step occurs, and the product may have lower forms.", "series": ["Core levels after a step on several surfaces: MoO₂Cl₂ dissociates at its bond to Cl, changing the surface"], "slab": "The slab was cut from the bulk crystal, with 4 atomic layers. The lowest 2 are held at the bulk's places. Here its cell has 64 Ru, 6 O, Mo and 2 Cl in all, on 1.01 nm², which makes 0.99 of the added species per nm².", "definition": "A binding energy is the energy that takes one electron out of that atom's core shell, with the other electrons relaxed and the nuclei held, as in the main line of an X-ray photoelectron spectrum (XPS). It counts from the Fermi level. For a shift from a gas, the clean face's work function is added. A shift is this line less the other, so that a positive one is a higher binding energy. Its initial-state part is the change in the depth of the shell's Kohn–Sham level without a hole, and its final-state part is the rest, which is negative where the hole is better screened. Satellites, multiplets and vibrations are left out.", "method": "Plane-wave PAW DFT in VASP 6.6.1, in r²SCAN, RPBE and PBEsol, all on that one structure, with a cutoff of 450 eV, real-space projectors, Gaussian smearing of 0.15 eV, a shifted 3×3 mesh, and the Coulomb kernel cut off across the vacuum. The PAW files are Ru, O, Mo_sv and Cl_GW. Each energy is the difference of two self-consistent total energies, with and without the hole (ΔSCF). The hole is spherical and has no spin, and the rest of the core is frozen. The runs have no spin. The electron goes to the Fermi level. Our own classical correction, for a charge and its mirror image with the calculated dipole, takes out the repulsion of the hole's periodic images. Charges are Bader's, from critic2, and count the hole's own. They're only a rough guide to a shift, since a hole makes its atom's basin swell, and the border between two atoms of one element moves easily. So a species' gain of Bader electrons overstates what the hole draws from the slab, most of all where its atom is bonded to the surface. A bond here is a distance within about 0.4 Å of the sum of two covalent radii.", "scale": "The calculation gives only differences, so each functional is made to match one measured line of each element, which no shift depends on: Mo 3d5/2 at 227.9 eV from the Fermi level in molybdenum (as given by the X-Ray Data Booklet); Cl 2p3/2 at 207.39 eV in HCl gas (as given by Beach, 1985); O 1s at 539.9 eV in H2O gas (as given by Ozaki et al., 2016); Ru 3d5/2 at 280 eV from the Fermi level in ruthenium (as given by the X-Ray Data Booklet).", "known_errors": "Our lab check was on faces of metals, clean and with atoms or small molecules. r²SCAN missed 19 measured shifts of the substrate's own top atoms by 0.07 eV on average, or 20% of their mean size (RPBE by 0.06 eV and PBEsol by 0.06 eV), and by 0.1 at most, and had the right sign in 15 of the 15 of 0.2 eV or more. It missed 34 binding energies by 0.20 eV on average, or 0.05% (RPBE by 0.26 eV and PBEsol by 0.27 eV), and by 0.7 at most. In a change of those from one species or surface to another it missed by 0.29 eV, or 23% of the changes' mean size. That met our own marks. It had no case like this one, with such a species on this sort of substrate, so these values' errors may be larger. A transition metal's own line in a compound is less sure: r²SCAN missed 6 measured shifts of Ti, Cr, Fe and Co between gases by 0.45 eV on average, or 18% (HSE06 by 0.30 eV). The scale of Mo is set in a metallic crystal, and carries over to other materials less well. On such scales r²SCAN's binding energies of gases were off from measurements by -0.1 to +0.1 eV for Sn, -1.2 to -0.3 eV for Ti, -1.1 to -0.3 eV for Cr, +0.3 to +0.4 eV for Fe and +0.2 to +0.9 eV for Co (at most 0.3%), and no other element was tested. A distance between such a line and another element's has that error too, and shifts between like compounds should be surer. On the molecules by which we chose the PAW files, r²SCAN's shifts differed on average from those of all-electron PySCF, whose whole core relaxes, by 0.17 eV for Mo (3%; 4 molecules; 0.04 eV in the final-state part alone), 0.09 eV for Cl (3%; 7 molecules; 0.03 eV in the final-state part alone), 0.03 eV for O (2%; 8 molecules; 0.05 eV in the final-state part alone) and 0.34 eV for Ru (5%; 3 molecules; 0.07 eV in the final-state part alone). In tests on Al, Cu or Ru, a line moved by 0.02 eV on average and 0.07 at most with the holes twice as far apart, at the same coverage (6 holes, in PBEsol); by 0.01 eV on average and 0.02 at most with a finer k-mesh (6 holes, in PBEsol); by 0.04 eV on average and 0.14 at most with a cutoff of 600 eV and exact projectors (6 holes, in r²SCAN). At the top of a tall species the holes' distance moved one by 0.11 eV. No thicker slab of a metal was tested. No shift of a surface species from a free molecule was checked against measurements, and such a one also has the error of the face's vacuum level. The lines are for this coverage, and include the field of the species in the other cells. In three PBEsol tests outside metals, a quarter of the coverage moved a line by 0.14 to 0.37 eV, or 14 to 27% of the species' change to the vacuum level. A line also depends on its structure: bonds 0.02 Å shorter moved one molecule's Hf 4f by 0.22 eV.", "substrate": {"about": "Its own lines are of a hole in a supercell of 96 atoms of the bulk crystal, at the slab's calculated lattice. The scales' crystals have lattices of their own, so even a pure metal's line can differ a little from the one that sets its scale.", "binding_energy_eV": {"Ru 3d5/2": {"r²SCAN": 279.99, "RPBE": 280.0, "PBEsol": 279.99}}, "clean_face's_work_function_eV": {"r²SCAN": 5.21, "RPBE": 5.02, "PBEsol": 5.3}, "work_function_with_the_species_in_r²SCAN_eV": 5.61}, "lines": [{"line": "Mo 3d5/2", "atom": "Mo1", "which_is": "Mo in ClMoO2, bonded to 2 O and Cl, and to O of the surface", "atoms_like_it_with_itself": 1, "bond_lengths_ang": {"O": [1.69, 1.77], "Cl": [2.38], "surface O": [1.92]}, "height_over_the_clean_face's_outermost_heavy_atom_ang": 1.3, "binding_energy_eV": {"r²SCAN": 230.01, "RPBE": 229.8, "PBEsol": 229.75}, "shifts": [{"from": "free MoO2Cl2's Mo bonded to 2 O and 2 Cl", "eV": {"r²SCAN": -4.39, "RPBE": -4.33, "PBEsol": -4.09}, "initial-state_part_in_r²SCAN_eV": -0.66, "final-state_part_in_r²SCAN_eV": -3.73}], "in_r²SCAN": {"bader_charge_without_and_with_the_hole_e": [2.29, 1.86], "species'_gain_of_bader_electrons_with_the_hole": 1.16, "correction_for_the_hole's_images_already_included_eV": 0.0}}, {"line": "Cl 2p3/2", "atom": "Cl2", "which_is": "Cl, bonded to 3 Ru of the surface", "atoms_like_it_with_itself": 1, "bond_lengths_ang": {"surface Ru": [2.47, 2.48, 2.48]}, "height_over_the_clean_face's_outermost_heavy_atom_ang": 0.8, "binding_energy_eV": {"r²SCAN": 198.54, "RPBE": 198.63, "PBEsol": 198.71}, "shifts": [{"from": "free MoO2Cl2's Cl bonded to Mo", "eV": {"r²SCAN": -2.8, "RPBE": -2.77, "PBEsol": -2.56}, "initial-state_part_in_r²SCAN_eV": 0.27, "final-state_part_in_r²SCAN_eV": -3.07}], "in_r²SCAN": {"bader_charge_without_and_with_the_hole_e": [-0.39, 0.02], "species'_gain_of_bader_electrons_with_the_hole": 0.65, "correction_for_the_hole's_images_already_included_eV": -0.01}}, {"line": "O 1s", "atom": "O3", "which_is": "O in ClMoO2, bonded to Mo, and to Ru of the surface", "atoms_like_it_with_itself": 1, "bond_lengths_ang": {"Mo": [1.77], "surface Ru": [2.13]}, "height_over_the_clean_face's_outermost_heavy_atom_ang": 0.9, "binding_energy_eV": {"r²SCAN": 530.13, "RPBE": 530.15, "PBEsol": 530.34}, "shifts": [{"from": "free MoO2Cl2's O bonded to Mo", "eV": {"r²SCAN": -3.06, "RPBE": -3.08, "PBEsol": -2.83}, "initial-state_part_in_r²SCAN_eV": -0.12, "final-state_part_in_r²SCAN_eV": -2.94}], "in_r²SCAN": {"bader_charge_without_and_with_the_hole_e": [-0.9, -0.65], "species'_gain_of_bader_electrons_with_the_hole": 0.84, "correction_for_the_hole's_images_already_included_eV": 0.0}}, {"line": "Cl 2p3/2", "atom": "Cl4", "which_is": "Cl in ClMoO2, bonded to Mo, and to Ru of the surface", "atoms_like_it_with_itself": 1, "bond_lengths_ang": {"Mo": [2.38], "surface Ru": [2.45]}, "height_over_the_clean_face's_outermost_heavy_atom_ang": 1.3, "binding_energy_eV": {"r²SCAN": 198.81, "RPBE": 198.86, "PBEsol": 198.9}, "shifts": [{"from": "free MoO2Cl2's Cl bonded to Mo", "eV": {"r²SCAN": -2.52, "RPBE": -2.55, "PBEsol": -2.37}, "initial-state_part_in_r²SCAN_eV": 0.16, "final-state_part_in_r²SCAN_eV": -2.68}], "in_r²SCAN": {"bader_charge_without_and_with_the_hole_e": [-0.49, 0.0], "species'_gain_of_bader_electrons_with_the_hole": 0.67, "correction_for_the_hole's_images_already_included_eV": -0.01}}, {"line": "O 1s", "atom": "O5", "which_is": "O in ClMoO2, bonded to Mo", "atoms_like_it_with_itself": 1, "bond_lengths_ang": {"Mo": [1.69]}, "height_over_the_clean_face's_outermost_heavy_atom_ang": 2.9, "binding_energy_eV": {"r²SCAN": 529.65, "RPBE": 529.69, "PBEsol": 529.81}, "shifts": [{"from": "free MoO2Cl2's O bonded to Mo", "eV": {"r²SCAN": -3.54, "RPBE": -3.54, "PBEsol": -3.35}, "initial-state_part_in_r²SCAN_eV": -0.68, "final-state_part_in_r²SCAN_eV": -2.86}], "in_r²SCAN": {"bader_charge_without_and_with_the_hole_e": [-0.79, -0.58], "species'_gain_of_bader_electrons_with_the_hole": 0.89, "correction_for_the_hole's_images_already_included_eV": -0.02}}, {"line": "Ru 3d5/2", "atom": "Ru6", "which_is": "surface Ru bonded to O and 9 Ru, and to Cl of the species", "atoms_like_it_with_itself": 2, "bond_lengths_ang": {"O": [2.02], "Ru": "2.61 to 2.83", "species Cl": [2.48]}, "height_over_the_clean_face's_outermost_heavy_atom_ang": -1.1, "binding_energy_eV": {"r²SCAN": 280.08, "RPBE": 280.08, "PBEsol": 280.09}, "shifts": [{"from": "the substrate's own line", "eV": {"r²SCAN": 0.09, "RPBE": 0.08, "PBEsol": 0.09}, "initial-state_part_in_r²SCAN_eV": 0.16, "final-state_part_in_r²SCAN_eV": -0.07}], "in_r²SCAN": {"bader_charge_without_and_with_the_hole_e": [0.34, 0.02], "correction_for_the_hole's_images_already_included_eV": 0.0}}, {"line": "O 1s", "atom": "O7", "which_is": "surface O bonded to 3 Ru, and to Mo of the species", "atoms_like_it_with_itself": 1, "bond_lengths_ang": {"Ru": [2.09, 2.19, 2.44], "species Mo": [1.92]}, "height_over_the_clean_face's_outermost_heavy_atom_ang": 0.4, "binding_energy_eV": {"r²SCAN": 530.44, "RPBE": 530.49, "PBEsol": 530.71}, "in_r²SCAN": {"bader_charge_without_and_with_the_hole_e": [-0.99, -0.71], "correction_for_the_hole's_images_already_included_eV": 0.0}}, {"line": "Ru 3d5/2", "atom": "Ru8", "which_is": "surface Ru bonded to 9 Ru, and to O of the species", "atoms_like_it_with_itself": 1, "bond_lengths_ang": {"Ru": "2.56 to 2.80", "species O": [2.13]}, "height_over_the_clean_face's_outermost_heavy_atom_ang": -1.2, "binding_energy_eV": {"r²SCAN": 279.94, "RPBE": 279.95, "PBEsol": 279.96}, "shifts": [{"from": "the substrate's own line", "eV": {"r²SCAN": -0.05, "RPBE": -0.05, "PBEsol": -0.03}, "initial-state_part_in_r²SCAN_eV": -0.04, "final-state_part_in_r²SCAN_eV": -0.01}], "in_r²SCAN": {"bader_charge_without_and_with_the_hole_e": [0.15, -0.15], "correction_for_the_hole's_images_already_included_eV": 0.0}}, {"line": "Ru 3d5/2", "atom": "Ru9", "which_is": "surface Ru bonded to 9 Ru, and to Cl of the species", "atoms_like_it_with_itself": 2, "bond_lengths_ang": {"Ru": "2.57 to 2.71", "species Cl": [2.47]}, "height_over_the_clean_face's_outermost_heavy_atom_ang": -1.2, "binding_energy_eV": {"r²SCAN": 279.55, "RPBE": 279.59, "PBEsol": 279.62}, "shifts": [{"from": "the substrate's own line", "eV": {"r²SCAN": -0.44, "RPBE": -0.4, "PBEsol": -0.38}, "initial-state_part_in_r²SCAN_eV": -0.37, "final-state_part_in_r²SCAN_eV": -0.07}], "in_r²SCAN": {"bader_charge_without_and_with_the_hole_e": [0.1, -0.19], "range_of_the_like_atoms'_initial-state_shifts_from_this_one_eV": [0.0, 0.15], "correction_for_the_hole's_images_already_included_eV": 0.0}}], "agreement_of_the_functionals": {"shifts_whose_sign_they_agree_on": 6, "shifts_whose_sign_they_disagree_on": 0, "other_shifts_within_0.1_eV_of_zero_in_one_or_more": 2, "their_mean_span": "0.16 eV, or 7% of the shifts' mean size"}, "clean_face's_top_atoms'_binding_energies_in_r²SCAN_eV": ["O bonded to 3 Ru, 0.0 Å deep: 530.12", "Ru bonded to O and 9 Ru, 1.1 Å deep: 280.10", "Ru bonded to 9 Ru, 1.2 Å deep: 279.49", "Ru bonded to 12 Ru, 3.2 Å deep: 280.20"], "structure": {"about": "In Å, with z along the outward normal. The atoms with lines are numbered, and the rest of the species and the slab's nearest atoms follow.", "cell_ang": [[10.788, 0.0, 0.0], [-5.394, 9.343, 0.0], [0.0, 0.0, 21.0]], "atoms": ["Mo1 0.00 0.00 0.00", "Cl2 0.82 4.56 -0.53", "O3 1.13 1.31 -0.38", "Cl4 -2.01 1.27 -0.06", "O5 -0.11 -0.51 1.61", "Ru6 2.15 3.68 -2.44", "O7 0.79 -1.49 -0.90", "Ru8 0.87 1.40 -2.49", "Ru9 0.83 6.03 -2.52", "O 3.64 4.50 -1.35", "Ru -0.54 -1.02 -2.44", "Ru 2.20 -1.01 -2.51", "Ru 0.82 -3.28 -2.57", "Ru -1.86 1.34 -2.51", "Ru -0.48 3.68 -2.44", "Ru 2.17 2.16 -4.56", "Ru -0.54 6.83 -4.54", "Ru 2.20 6.83 -4.54", "Ru 0.82 4.45 -4.56", "Ru -0.51 2.15 -4.55", "Ru 0.82 -0.19 -4.57", "Ru 3.50 1.34 -2.55", "Ru 3.51 4.47 -4.60", "Ru 2.25 8.30 -2.46", "Ru -0.62 8.31 -2.47", "Ru 3.52 6.11 -2.48", "Ru -1.88 6.11 -2.49", "Ru 4.97 3.63 -2.47", "O -1.98 4.49 -1.35", "O 0.81 9.12 -1.35", "Ru 6.21 1.44 -2.47"]}, "run_times": ["the ground state of a slab in VASP, in PBEsol and then RPBE and then r²SCAN (73 atoms): 1,548 s on 16 vCPUs (Intel Xeon).", "a core hole of a slab in VASP, in PBEsol and then RPBE and then r²SCAN, 9 runs (73 atoms): 1,336 to 2,830 s each on 16 vCPUs (AMD EPYC, Intel Xeon)."]}